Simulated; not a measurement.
{"property": "how strain changes a hop's barrier", "host": "fcc Cu", "formula": "Cu", "defect": "Zr on a site of Cu paired with a vacancy of Cu", "symbol": "Zr_Cu–v_Cu", "method": "Plane-wave PAW DFT, in a supercell of 108 sites with 4×4×4 k-points, Methfessel–Paxton smearing of 0.2 eV and the defect's own symmetry, at 0 K and without vibrations, dispersion or spin–orbit coupling. The starts are the lowest form and the highest saddle of the lowest path for long-range travel that a search with elastic bands had found in r²SCAN, without strain and with an older build. That path keeps the vacancy within 3.6 Å of the guest. PBEsol relaxed the atoms to 0.005 eV/Å without strain, and to 0.01 at each strain of the series. The saddle, to twice those forces, came from a minimum-mode search on 2×2×2 k-points that tested its curvature and order once but not its ends, and was mostly followed by relaxations across that mode and our own Newton steps along it. r²SCAN and RPBE each moved the atoms again, without strain. Each method has its own lattice and elastic constants, and its cutoff's middle is 390 eV in PBEsol, 450 eV in r²SCAN and 390 eV in RPBE. Each relaxed cell was searched for lower electronic states of that symmetry. A strained one starts from the unstrained structure and magnetic order, so another form may come lower under strain. Dipoles come from the stress less the perfect supercell's, averaged over the defect's own symmetry.", "known_error": "This kind missed its check against measurements. The main methods missed five measured migration volumes, all small and four of them in metals, by 93% of their mean size on average, and one in its sign. PBEsol came within 15% on average of ten activation volumes of diffusion in Cu, Ag, Au and Al, but those are mostly the vacancy's formation. Five interstitials' anisotropies at rest in bcc metals came within 4% on average, though four were measured only as one range. No compound or saddle's anisotropy was checked. The k-mesh suits the barrier and the migration volume, in which its error mostly cancels, but is coarse for each state's own relaxation volume and dipole. ", "definitions": "Strain and stress are positive in tension. The conventional cell's a lies along x and its b in the plane of x and y, and tensors are listed as xx, yy, zz, yz, xz and xy. The elastic dipole is minus the formation energy's slope in the strain, with the atoms' chemical potentials fixed. The relaxation volume is that energy's slope in the pressure, where 1 Å³ is 6.24 meV/GPa. It's the crystal's change of volume at a fixed number of sites. An atom's listed neighbours are only its nearest, and may leave out bonds that are over about a tenth longer. So these volumes and the series leave out the new site that a vacancy's atom may take elsewhere, which its formation volume and enthalpy would include. The barrier is the saddle's energy over the lowest form's, which needn't lie beside it, and leaves out the defect's formation. The migration dipole is the saddle's less the mean over the lowest form's orientations, and a positive migration volume means that pressure raises the barrier. Under biaxial strain the crystal is a film on the named plane with a free face, and under uniaxial stress a bar along the named direction with free sides, both by linear elasticity. Slopes are for the printed orientation under each equivalent plane or direction. The series takes at each sign the one that lowers the energy most, as if the defect could turn, and does so for the form and the saddle separately, so it gives the easiest copy of this hop, which needn't be enough for long-range travel. The barrier's slopes hold only while a strain splits the lowest form's orientations by less than kT.", "notes": [], "host_crystal": {"space_group": "Fm-3m", "a_b_c_Å": {"PBEsol": [3.563, 3.563, 3.563], "r²SCAN": [3.576, 3.576, 3.576], "RPBE": [3.673, 3.673, 3.673]}, "volume_per_atom_Å3": {"PBEsol": 11.31, "r²SCAN": 11.43, "RPBE": 12.39}, "bulk_modulus_GPa": {"PBEsol": 168, "r²SCAN": 163, "RPBE": 124}, "elastic_constants_in_PBEsol_GPa": {"C11": 210, "C12": 148, "C44": 93}}, "lowest_form": {"structure_in_PBEsol": {"point_group_within_0.04_Å": "mm2", "in_words": "One Zr has 11 Cu at 2.55 to 2.82 Å, and lies 0.34 Å from a site of Cu, which in the perfect crystal has 12 neighbours at a mean 2.52 Å. A site of Cu, which in the perfect crystal has 12 neighbours at a mean 2.52 Å, is empty, with 1 Zr at 2.18 Å, 7 Cu at 2.44 to 2.50 Å and 4 Cu at 2.66 Å from its middle.", "nearest_atoms_Å": ["Zr -0.77 -0.77 0.00", "Cu -0.98 2.47 0.00", "Cu 2.47 -0.98 0.00", "Cu 2.51 2.51 0.00", "Cu 0.77 2.52 1.78", "Cu 2.52 0.77 1.78", "Cu 0.77 2.52 -1.78", "Cu 2.52 0.77 -1.78", "Cu 0.86 -1.03 1.95", "Cu -1.03 0.86 1.95", "Cu 0.86 -1.03 -1.95", "Cu -1.03 0.86 -1.95", "Cu -2.84 0.83 0.00", "Cu 0.83 -2.84 0.00", "Cu -2.81 -0.99 1.80", "Cu -0.99 -2.81 1.80", "Cu -2.81 -0.99 -1.80", "Cu -0.99 -2.81 -1.80", "Cu -2.76 -2.76 0.00"]}, "Bader_charges_and_volumes_in_PBEsol": "Zr +1.43 e and 13.7 Å³", "elastic_dipole_eV": {"PBEsol": [4.6, 4.6, 8.6, 0.0, 0.0, -3.1], "r²SCAN": [5.1, 5.1, 8.8, 0.0, 0.0, -3.3], "RPBE": [3.6, 3.6, 7.0, 0.0, 0.0, -2.6]}, "relaxation_volume_Å3": {"PBEsol": 5.7, "r²SCAN": 6.2, "RPBE": 6.1}}, "saddle": {"structure_in_PBEsol": {"point_group_within_0.04_Å": "m", "in_words": "One Zr has 12 Cu at 2.58 to 2.71 Å, and lies 0.17 Å from a site of Cu, which in the perfect crystal has 12 neighbours at a mean 2.52 Å. A site of Cu, which in the perfect crystal has 12 neighbours at a mean 2.52 Å, is empty, with 1 Cu at 1.43 Å and 11 Cu at 2.38 to 2.66 Å from its middle. The host's other largest moves are Cu by 1.10 Å.", "nearest_atoms_Å": ["Zr 0.07 -1.73 0.00", "Cu 1.01 0.79 0.00", "Cu -1.79 0.09 0.00", "Cu 1.67 3.44 0.00", "Cu -1.81 3.48 0.00", "Cu -0.07 3.49 1.78", "Cu -0.07 3.49 -1.78", "Cu -1.84 1.75 1.80", "Cu -1.84 1.75 -1.80", "Cu 1.78 -1.84 1.92", "Cu 1.78 -1.84 -1.92", "Cu 1.78 -3.68 0.00", "Cu -0.09 0.01 1.97", "Cu -0.09 0.01 -1.97", "Cu 1.74 1.79 1.95", "Cu -0.06 -3.66 1.83", "Cu 1.74 1.79 -1.95", "Cu -0.06 -3.66 -1.83", "Cu -1.88 -1.81 1.82", "Cu -1.88 -1.81 -1.82"]}, "Bader_charges_and_volumes_in_PBEsol": "Zr +1.39 e and 13.0 Å³", "elastic_dipole_eV": {"PBEsol": [4.6, 8.0, 12.9, 0.0, 0.0, -1.2], "r²SCAN": [5.2, 8.7, 13.1, 0.0, 0.0, -1.4], "RPBE": [3.6, 6.5, 10.8, 0.0, 0.0, -1.1]}, "relaxation_volume_Å3": {"PBEsol": 8.1, "r²SCAN": 8.9, "RPBE": 9.0}}, "hop": {"largest_moves_between_its_ends": "Cu by (1.8, -1.6, 0.0) Å", "barrier_eV": {"PBEsol": 0.86, "r²SCAN": 0.87, "RPBE": 0.69}, "migration_dipole_eV": {"PBEsol": [-1.4, 2.0, 7.0, 0.0, 0.0, -1.2], "r²SCAN": [-1.1, 2.4, 6.8, 0.0, 0.0, -1.4], "RPBE": [-1.1, 1.7, 6.0, 0.0, 0.0, -1.1]}, "migration_volume_Å3": {"PBEsol": 2.4, "r²SCAN": 2.6, "RPBE": 2.9}, "slopes_of_the_barrier": {"meV_per_%_of_biaxial_strain": {"(1 1 1), (1 1 -1)": {"PBEsol": -46, "r²SCAN": -50, "RPBE": -42}, "(1 -1 -1), (1 -1 1)": {"PBEsol": -19, "r²SCAN": -19, "RPBE": -16}}, "meV_per_%_of_strain_under_uniaxial_stress": {"[1 0 0]": {"PBEsol": 51, "r²SCAN": 50, "RPBE": 42}, "[0 1 0]": {"PBEsol": 3, "r²SCAN": 0, "RPBE": 3}, "[0 0 1]": {"PBEsol": -67, "r²SCAN": -63, "RPBE": -58}}}, "classical_rates_with_an_assumed_prefactor_of_1e13_per_s": {"at_400_°C": {"log10_of_hops_per_s": {"PBEsol": 6.5, "r²SCAN": 6.5, "RPBE": 7.9}, "factor_at_1_GPa_of_pressure": {"PBEsol": 0.77, "r²SCAN": 0.75, "RPBE": 0.74}, "range_of_the_methods_in_decades": 1.4}}}, "agreement_of_the_methods": "Each of the defect's volumes and slopes has 3 methods. Of the 7 that aren't close to zero, they agree on every sign, and their range is a median 14% of the largest size.", "series_in_PBEsol": {"hydrostatic_pressure": {"volume_change_%": [-1.5, 0.0, 1.5], "pressure_GPa": [2.62, 0.0, -2.42], "lowest_form": {"mean_distance_from_Zr_to_its_11_nearest_Cu_Å": [2.641, 2.654, 2.667], "mean_distance_from_an_empty_site_of_Cu_to_its_neighbours_Å": [2.496, 2.511, 2.526]}, "saddle": {"mean_distance_from_Zr_to_its_12_nearest_Cu_Å": [2.626, 2.64, 2.654], "mean_distance_from_an_empty_site_of_Cu_to_its_neighbours_Å": [2.429, 2.443, 2.456]}, "barrier_eV": [0.903, 0.864, 0.827]}, "biaxial_strain_on_(1 1 1)_unless_another_is_named": {"strain_%": [-2.0, -1.0, 0.0, 1.0, 2.0], "stress_GPa": [-7.39, -3.45, 0.0, 3.0, 5.59], "volume_change_per_unit_strain": 1.28, "lowest_form": {"plane": ["(1 -1 -1)", "(1 -1 -1)", null, "(1 1 1)", "(1 1 1)"], "mean_distance_from_Zr_to_its_11_nearest_Cu_Å": [2.644, 2.649, 2.654, 2.67, 2.687], "mean_distance_from_an_empty_site_of_Cu_to_its_neighbours_Å": [2.487, 2.499, 2.511, 2.526, 2.54]}, "saddle": {"plane": ["(1 -1 -1)", "(1 -1 -1)", null, "(1 1 1)", "(1 1 1)"], "mean_distance_from_Zr_to_its_12_nearest_Cu_Å": [2.618, 2.629, 2.64, 2.652, 2.666], "mean_distance_from_an_empty_site_of_Cu_to_its_neighbours_Å": [2.42, 2.431, 2.443, 2.455, 2.468]}, "barrier_eV": [0.963, 0.917, 0.864, 0.855, 0.846]}, "uniaxial_stress_along_[1 0 0]_unless_another_is_named": {"strain_%": [-1.0, 0.0, 1.0], "stress_GPa": [-0.84, 0.0, 0.92], "volume_change_per_unit_strain": 0.17, "lowest_form": {"direction": ["[1 0 0]", null, "[0 0 1]"], "mean_distance_from_Zr_to_its_11_nearest_Cu_Å": [2.654, 2.654, 2.659], "mean_distance_from_an_empty_site_of_Cu_to_its_neighbours_Å": [2.508, 2.511, 2.511]}, "saddle": {"direction": ["[1 0 0]", null, "[0 0 1]"], "mean_distance_from_Zr_to_its_12_nearest_Cu_Å": [2.64, 2.64, 2.641], "mean_distance_from_an_empty_site_of_Cu_to_its_neighbours_Å": [2.441, 2.443, 2.445]}, "barrier_eV": [0.831, 0.864, 0.835]}}, "run_times": ["PBEsol relaxation and search for lower states of the perfect supercell, in the DFT code (108 atoms): 77 s on 16 vCPUs (AMD EPYC).", "PBEsol relaxation and search for lower states, in the DFT code (107 atoms): 568 s on 16 vCPUs (AMD EPYC).", "PBEsol relaxations and searches for lower states under strain of the perfect supercell, in the DFT code, 5 runs (108 atoms): 120 to 403 s each on 16 vCPUs (AMD EPYC).", "PBEsol relaxations and searches for lower states under strain, in the DFT code, 2 runs (107 atoms): 1,355 to 1,418 s each on 16 vCPUs (AMD EPYC).", "PBEsol relaxations and searches for lower states under strain, in the DFT code, in which at least one calculation stopped for want of memory (107 atoms): 864 s on 16 vCPUs (AMD EPYC).", "PBEsol relaxations and searches for lower states under strain, in the DFT code (107 atoms): 1,706 s on 32 vCPUs (Intel Xeon).", "PBEsol saddle search, in the DFT code (107 atoms): 568 s on 16 vCPUs (Intel Xeon).", "PBEsol saddle search and search for lower states, in the DFT code (107 atoms): 1,017 s on 16 vCPUs (AMD EPYC).", "PBEsol saddle searches and searches for lower states under strain, in the DFT code, 2 runs (107 atoms): 1,511 to 2,240 s each on 16 vCPUs (AMD EPYC).", "PBEsol saddle searches and searches for lower states under strain, in the DFT code, in which at least one calculation stopped for want of memory (107 atoms): 701 s on 16 vCPUs (AMD EPYC).", "PBEsol saddle searches and searches for lower states under strain, in the DFT code (107 atoms): 2,296 s on 32 vCPUs (AMD EPYC).", "r²SCAN relaxation and search for lower states of the perfect supercell, in the DFT code (108 atoms): 148 s on 16 vCPUs (AMD EPYC).", "r²SCAN relaxation and search for lower states, in the DFT code (107 atoms): 1,076 s on 16 vCPUs (AMD EPYC).", "r²SCAN saddle search and search for lower states, in the DFT code (107 atoms): 1,612 s on 16 vCPUs (AMD EPYC).", "RPBE relaxation and search for lower states of the perfect supercell, in the DFT code (108 atoms): 75 s on 16 vCPUs (AMD EPYC).", "RPBE relaxation and search for lower states, in the DFT code (107 atoms): 845 s on 16 vCPUs (AMD EPYC).", "RPBE saddle search and search for lower states, in the DFT code (107 atoms): 1,125 s on 16 vCPUs (AMD EPYC)."]}